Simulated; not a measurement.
{"formula": "CdZnSn2As4", "space_group": "I-4", "property": "surface energy and band edges", "of": {"face": "(1 0 1)", "terminations": ["As, with Zn at 0.63 Å, As at 1.27 Å and Sn at 1.96 Å beneath it as cut", "Cd, with As at 0.59 Å beneath it as cut"]}, "method": {"name": "r²SCAN+rVV10 on a slab, with HSE06 for the band edges that are marked so", "program": "dft", "known_error": "We haven't tested such a face's values against measurement."}, "notes": ["The surface stress is rough: in our test on one face of a metal, it went from 0.8 to 1.9 N/m with the mesh and the thickness.", "The cut breaks 5.0 Cd–As (2.63 Å), 2.5 Sn–As (2.62 Å) and 2.5 Zn–As (2.47 Å) bonds per nm², for the two new faces together.", "The slab's two sides differ, so its energy and stress are their means, and any pair of numbers is in the order of the terminations.", "The slab is bare and stoichiometric. A learned potential (PET-OMat) chose its cut and starting positions, from which r²SCAN+rVV10 relaxed it, with its middle held. A reconstruction may have been missed.", "The remaining notes are on the crystal's structure and ground state.", "The ground state's two gaps alone don't show whether spin–orbit coupling has inverted the bands."], "caution": "Some of these results are doubtful; see the notes after them.", "values": {"mean_surface_energy_J_per_m2": 0.88, "ionisation_energy_eV": null, "electron_affinity_eV": null, "mean_tensile_surface_stress_averaged_over_directions_N_per_m": 0.8, "outer_atoms_move_out_from_slab_middle_A": [{"As": -0.07}, {"Cd": -0.83}]}, "structure": {"cell": {"a": 5.968, "c": 11.874}, "sites": [["Cd", "2a", 0, 0, 0], ["Zn", "2c", 0, 0.5, 0.25], ["Sn", "2b", 0, 0, 0.5], ["Sn", "2d", 0, 0.5, 0.75], ["As", "8g", 0.2376, 0.26, 0.3698]], "relaxed_in": "r²SCAN+rVV10", "starting_structure": "a calculated one from the Open Quantum Materials Database", "slab": {"atoms": 32, "thickness_A": 21.3, "surface_cell": {"a": 5.97, "b": 7.28, "gamma": 114.2}}}, "ground_state": {"method": "r²SCAN+rVV10", "program": "dft", "energy_above_hull_meV_per_atom": 6, "magnetic_order": "none"}, "notes_on_the_results": {"notes": ["Once relaxed, the slab seems to have an electric field inside, which tilts its levels from one face to the other. So its levels are unreliable, and aren't given as values.", "Relaxing forms new As–As bonds of 2.55 Å.", "It moves As atoms by up to 1.2 Å, so the values are of a face that has rearranged, and may no longer end as it was cut.", "The slab has no gap, because its faces have states of their own or charge passes between them. Moments or a larger reconstruction could open a gap and lower the energy.", "The values leave out spin–orbit coupling, which takes the crystal's gap from 0.15 to 0.06 eV, and can move both band edges. If it inverts the bands, the real face may have states that cross the gap.", "Another cut of this face gives 0.77 J/m², as the mean of its two sides.", "The remaining notes are on the crystal's structure and ground state.", "In r²SCAN+rVV10, a gap as narrow as this crystal's is often half the real one, or less."]}, "run_times": {"this_property": ["The learned potential PET-OMat, first guess at the structure, which DFT may not use (8 atoms): 11 s on 4 vCPUs (Intel Xeon).", "The learned potential PET-OMat, screening and relaxations of candidate slabs, 4 runs (at most 128 atoms): from 51 s (1 face) to 3.9 min (14 faces) on 16 vCPUs (Intel Xeon), summing to 7.0 min.", "r²SCAN+rVV10 single point, 30 runs: from 18 s (24 atoms, 9 k-points, cell with vacuum) to 5.1 min (64 atoms, 40 k-points, cell with vacuum) on 16 vCPUs (AMD EPYC), summing to 45 min.", "r²SCAN+rVV10 single point, 2 runs (8 atoms): 15 s (128 k-points) and 22 s (140 k-points) on 4 vCPUs (AMD EPYC).", "r²SCAN+rVV10 relaxation in a fixed cell, 9 runs (cell with vacuum): from 45 s (24 atoms, 16 k-points, 4 steps) to 4.6 min (48 atoms, 8 k-points, 17 steps) on 16 vCPUs (AMD EPYC), summing to 19 min.", "r²SCAN+rVV10 single point with band energies, 3 runs (cell with vacuum): from 96 s (40 atoms, 16 k-points, bands at 20 k-points) to 4.7 min (64 atoms, 15 k-points, bands at 22 k-points) on 16 vCPUs (AMD EPYC), summing to 10 min.", "r²SCAN+rVV10 single point with band energies, 2 runs (8 atoms, bands at 1 k-point): 8 s (75 k-points) and 11 s (5×5×5 k-mesh) on 4 vCPUs (AMD EPYC).", "HSE06 single point (8 atoms, 75 k-points): 16 s on 16 vCPUs (AMD EPYC).", "HSE06 single point with band energies (8 atoms, 75 k-points, bands at 3 k-points): 57 s on 16 vCPUs (AMD EPYC).", "HSE06 single point, 2 runs (24 atoms, cell with vacuum): 9.9 min (9 k-points) and 20 min (12 k-points) on 16 vCPUs (AMD EPYC).", "HSE06 single point, 2 runs (48 atoms, 6 k-points, cell with vacuum): 34 min each on 32 vCPUs (AMD EPYC).", "Together these used 66 vCPU-hours.", "These runs were for 5 cuts of its faces together."]}}